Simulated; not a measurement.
{"formula": "AlCrV2O6", "space_group": "R3", "property": "quasiparticle band gap", "method": {"name": "G₀W₀ from r²SCAN, without phonons or spin–orbit coupling, but for the values that name the coupling", "program": "VASP 6.6.1", "known_error": "In our tests on 16 magnetic insulators of 3d metals, G₀W₀ from r²SCAN missed the measured gap, mostly an optical one, by 0.35 eV on average and by 1.1 at worst, and was usually too narrow. Our tests of G₀W₀ on magnets broadened the response by 0.4 eV, and not by 0.1 as here, and didn't use VASP's spectral method."}, "notes": ["The least direct gap is taken within one spin.", "VASP gives the quasiparticle levels, in the ground state's magnetic order, and our own scripts extrapolate them in k-points and basis and interpolate them between k-points.", "Coordinates of k are in the reciprocal axes of the conventional cell.", "The remaining notes are on the crystal's structure and ground state.", "r²SCAN+U can choose the wrong magnetic order, or give one to a crystal that really has none."], "caution": "Some of these results are doubtful; see the notes after them.", "values": {"band_gap_eV": 0.83, "gap_type": "indirect, but nearly direct", "valence_top_at": "near k = (0, 0, 0.67)", "conduction_bottom_at": "Γ", "least_direct_gap_eV": 0.89, "least_direct_gap_at": "Γ", "numerical_error_eV": 0.13, "band_gap_with_spin_orbit_eV": 0.82, "band_gap_in_r²SCAN_eV": 0.38, "distance_between_the_two_spins'_valence_tops_eV": 1.51, "distance_between_the_two_spins'_conduction_bottoms_eV": 1.27, "quasiparticle_weight_at_valence_top": 0.58, "quasiparticle_weight_at_conduction_bottom": 0.58}, "structure": {"cell": {"a": 4.967, "c": 13.514}, "sites": [["Al", "3a", 0, 0, 0], ["Cr", "3a", 0, 0, 0.4971], ["V", "3a", 0, 0, 0.2954], ["V", "3a", 0, 0, 0.7969], ["O", "9b", 0.0333, 0.6871, 0.0651], ["O", "9b", 0.0413, 0.3627, 0.5688]], "relaxed_in": "r²SCAN+U (U = 1 eV on Cr and 1 eV on V)", "starting_structure": "a calculated one from the Alexandria database"}, "ground_state": {"method": "r²SCAN+U", "program": "our DFT code", "energy_above_hull_meV_per_atom": 27, "band_gap_eV": 1.08, "magnetic_order": "ferrimagnetic"}, "notes_on_the_results": {"notes": ["The d orbitals of Cr and V are filled as in the ground state, but neither r²SCAN nor G₀W₀ has a U.", "Both edges belong to the majority spin.", "The valence top of the majority spin lies 1.51 eV above the other spin's, and the conduction bottom of the majority spin lies 1.27 eV below the other spin's. The two bottoms lie 1.20 eV apart in r²SCAN+U and 1.33 eV apart in r²SCAN.", "By their charge within the atoms' spheres, at the nearest k-points that were calculated, the states at the top are 75% V d and 12% O p, and those at the bottom 66% V d. Those at the other spin's bottom are 56% V d and 23% Cr d. In these runs r²SCAN's own gap is 0.38 eV. The electrons' permittivity ε∞, in the RPA on r²SCAN's orbitals, is 8.5 on the finest mesh, and 9.3 on the one before. The quasiparticles' weights Z are 0.58 at the top and 0.58 at the bottom.", "Convergence: meshes of 8 and 16 k-points, with the screening and the empty bands cut off at 100 eV, put the two edge states 0.83 eV apart. Extrapolating the mesh changes that by −0.05 eV, and extrapolating the basis by +0.05 eV. These steps are numerical, and only their sum is G₀W₀'s gap. The basis's effect was found on a coarse mesh, with cutoffs of up to 400 eV, and carried to these states by a fit on their orbitals. The gap's numerical error is about ±0.13 eV, mostly from the basis. The error of the conduction bottoms' distance is about ±0.11 eV.", "With spin–orbit coupling and the spins along c, the gap is 0.82 eV and the two spins' conduction bottoms lie 1.27 eV apart. The shifts are those of like states in self-consistent r²SCAN+U, at the edges' k-points and others near them in energy. That run has a U of 4 eV, starts from the collinear filling of the d orbitals, and tries no other.", "With a weight Z as low as 0.58 the one-step correction is unreliable, which the numerical error doesn't cover.", "The main G₀W₀ runs broaden the response by 0.1 eV, on 512 frequencies, and find the self-energy by VASP's spectral method, with their GW step on an unpatched build. Those for the basis's effect, of which only the differences are used, broaden it by 0.4 eV, on 128, with the same method and build. The numerical error has no term for either broadening, which can leave the gap too wide where the starting gap is narrow."]}, "run_times": {"this_property": ["Our DFT code, r²SCAN+U single point with band energies (10 atoms, 432 k-points, bands at 2 k-points, spin-polarised): 37 s on 4 vCPUs (Intel Xeon)."]}}